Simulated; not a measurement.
{"series": "Ions by the loss of I from MMeI2, in the gas", "what_changes": "the central atom, M", "about": "These values are gathered from the members' own records, and the series may have further members that aren't given here. A pair of members is compared in the methods that have both. The methods disagree on it if two put it in opposite orders, each by more than any stated margin, and it's otherwise too close to tell if one is within that margin. Signs are counted likewise. A percentage is null where the mean size is within the margin. Agreement between methods doesn't show that they're right.", "quantities": [{"quantity": "the threshold at 0 K of dissociative attachment, with the electron on what is lost, in eV", "methods_and_checks": ["A threshold is the least energy that an electron has to bring for the parts at rest, with no barrier or resonance calculated, and a negative one means that the step gives out energy. Single points in PySCF, in a triple-zeta basis with diffuse functions (quadruple zeta for CCSD(T)), on ωB97X-D3(BJ) structures, with a shared spin–orbit shift and, unless the value is vertical, zero-point energy. A member may never have been made. Each ion has the lowest form that any start reached. Other isomers weren't searched for, and may lie lower. Thresholds of attachment aren't checked against measurements."], "members": [{"member": "e⁻ + BMeI2 → BMeI + I⁻", "ωB97M-V": 0.57, "PBE0-D3(BJ)": 0.53, "r²SCAN-D4": 0.38, "B2GP-PLYP-D3(BJ)": 0.57, "CCSD(T)": 0.5}, {"member": "e⁻ + AlMeI2 → AlMeI + I⁻", "ωB97M-V": 0.61, "PBE0-D3(BJ)": 0.52, "r²SCAN-D4": 0.46, "B2GP-PLYP-D3(BJ)": 0.62, "CCSD(T)": 0.58}, {"member": "e⁻ + GaMeI2 → GaMeI + I⁻", "ωB97M-V": 0.07, "PBE0-D3(BJ)": 0.12, "r²SCAN-D4": 0.04, "B2GP-PLYP-D3(BJ)": 0.21, "CCSD(T)": 0.13}, {"member": "e⁻ + InMeI2 → InMeI + I⁻", "ωB97M-V": -0.14, "PBE0-D3(BJ)": -0.14, "r²SCAN-D4": -0.23, "B2GP-PLYP-D3(BJ)": -0.06, "CCSD(T)": -0.14}, {"member": "e⁻ + SiMeI2 → SiMeI + I⁻", "ωB97M-V": -1.17, "PBE0-D3(BJ)": -0.8, "r²SCAN-D4": -0.76, "B2GP-PLYP-D3(BJ)": -0.9, "CCSD(T)": -1.1}, {"member": "e⁻ + GeMeI2 → GeMeI + I⁻", "ωB97M-V": -1.58, "PBE0-D3(BJ)": -1.33, "r²SCAN-D4": -1.32, "B2GP-PLYP-D3(BJ)": -1.38, "CCSD(T)": -1.54}, {"member": "e⁻ + SnMeI2 → SnMeI + I⁻", "ωB97M-V": -1.58, "PBE0-D3(BJ)": -1.41, "r²SCAN-D4": -1.39, "B2GP-PLYP-D3(BJ)": -1.47, "CCSD(T)": -1.6}], "agreement": {"margin": 0.05, "all methods": {"on_each_member's_sign": {"agree": 6, "disagree": 0, "too_close_to_tell": 1}, "on_each_pair's_order": {"agree": 19, "disagree": 0, "too_close_to_tell": 2}}, "PBE0-D3(BJ) against ωB97M-V": {"on_each_member's_sign": {"agree": 7, "disagree": 0}, "on_each_pair's_order": {"agree": 19, "disagree": 0, "too_close_to_tell": 2}, "mean_difference": 0.101, "mean_absolute_difference_as_percent_of_the_mean_size": 17.0, "mean_absolute_difference_in_changes_between_members_as_percent_of_their_mean_size": 17.6}, "r²SCAN-D4 against ωB97M-V": {"on_each_member's_sign": {"agree": 6, "disagree": 0, "too_close_to_tell": 1}, "on_each_pair's_order": {"agree": 19, "disagree": 0, "too_close_to_tell": 2}, "mean_difference": 0.0571, "mean_absolute_difference_as_percent_of_the_mean_size": 23.1, "mean_absolute_difference_in_changes_between_members_as_percent_of_their_mean_size": 23.9}, "B2GP-PLYP-D3(BJ) against ωB97M-V": {"on_each_member's_sign": {"agree": 7, "disagree": 0}, "on_each_pair's_order": {"agree": 19, "disagree": 0, "too_close_to_tell": 2}, "mean_difference": 0.116, "mean_absolute_difference_as_percent_of_the_mean_size": 14.2, "mean_absolute_difference_in_changes_between_members_as_percent_of_their_mean_size": 10.3}, "CCSD(T) against ωB97M-V": {"on_each_member's_sign": {"agree": 7, "disagree": 0}, "on_each_pair's_order": {"agree": 19, "disagree": 0, "too_close_to_tell": 2}, "mean_difference": 0.00714, "mean_absolute_difference_as_percent_of_the_mean_size": 5.1, "mean_absolute_difference_in_changes_between_members_as_percent_of_their_mean_size": 5.5}}}, {"quantity": "the threshold at 0 K of dissociative ionisation, in eV", "methods_and_checks": ["A threshold is the least energy that an electron has to bring for the parts at rest, with no barrier or resonance calculated, and a negative one means that the step gives out energy. Single points in PySCF, in a triple-zeta basis with diffuse functions (quadruple zeta for CCSD(T)), on ωB97X-D3(BJ) structures, with a shared spin–orbit shift and, unless the value is vertical, zero-point energy. A member may never have been made. Each ion has the lowest form that any start reached. Other isomers weren't searched for, and may lie lower. The check that follows covers only the members that are marked as within it. On 16 measured thresholds of dissociative ionisation (of halomethanes, three hydrides and three carbonyls), ωB97M-V is off by a mean of 0.25 eV (2.1%), which passes the limit of 3% that was set beforehand, as do its trends."], "members": [{"member": "e⁻ + BMeI2 → BMeI⁺ + I + 2 e⁻", "ωB97M-V": 9.9, "PBE0-D3(BJ)": 10.08, "r²SCAN-D4": 10.0, "B2GP-PLYP-D3(BJ)": 9.94, "CCSD(T)": 9.96}, {"member": "e⁻ + AlMeI2 → AlMeI⁺ + I + 2 e⁻", "ωB97M-V": 10.14, "PBE0-D3(BJ)": 10.26, "r²SCAN-D4": 10.27, "B2GP-PLYP-D3(BJ)": 10.17, "CCSD(T)": 10.21}, {"member": "e⁻ + GaMeI2 → GaMeI⁺ + I + 2 e⁻", "ωB97M-V": 9.7, "PBE0-D3(BJ)": 9.8, "r²SCAN-D4": 9.85, "B2GP-PLYP-D3(BJ)": 9.76, "CCSD(T)": 9.76}, {"member": "e⁻ + InMeI2 → InMeI⁺ + I + 2 e⁻", "ωB97M-V": 9.44, "PBE0-D3(BJ)": 9.49, "r²SCAN-D4": 9.53, "B2GP-PLYP-D3(BJ)": 9.47, "CCSD(T)": 9.47}, {"member": "e⁻ + SiMeI2 → SiMeI⁺ + I + 2 e⁻", "ωB97M-V": 10.06, "PBE0-D3(BJ)": 10.28, "r²SCAN-D4": 10.24, "B2GP-PLYP-D3(BJ)": 10.17, "CCSD(T)": 10.14}, {"member": "e⁻ + GeMeI2 → GeMeI⁺ + I + 2 e⁻", "ωB97M-V": 9.8, "PBE0-D3(BJ)": 9.96, "r²SCAN-D4": 9.96, "B2GP-PLYP-D3(BJ)": 9.9, "CCSD(T)": 9.87}, {"member": "e⁻ + SnMeI2 → SnMeI⁺ + I + 2 e⁻", "ωB97M-V": 9.62, "PBE0-D3(BJ)": 9.7, "r²SCAN-D4": 9.7, "B2GP-PLYP-D3(BJ)": 9.66, "CCSD(T)": 9.64}], "agreement": {"margin": 0.05, "all methods": {"on_each_member's_sign": {"agree": 7, "disagree": 0}, "on_each_pair's_order": {"agree": 19, "disagree": 0, "too_close_to_tell": 2}}, "PBE0-D3(BJ) against ωB97M-V": {"on_each_member's_sign": {"agree": 7, "disagree": 0}, "on_each_pair's_order": {"agree": 20, "disagree": 0, "too_close_to_tell": 1}, "mean_difference": 0.13, "mean_absolute_difference_as_percent_of_the_mean_size": 1.3, "mean_absolute_difference_in_changes_between_members_as_percent_of_their_mean_size": 24.2}, "r²SCAN-D4 against ωB97M-V": {"on_each_member's_sign": {"agree": 7, "disagree": 0}, "on_each_pair's_order": {"agree": 19, "disagree": 0, "too_close_to_tell": 2}, "mean_difference": 0.127, "mean_absolute_difference_as_percent_of_the_mean_size": 1.3, "mean_absolute_difference_in_changes_between_members_as_percent_of_their_mean_size": 15.4}, "B2GP-PLYP-D3(BJ) against ωB97M-V": {"on_each_member's_sign": {"agree": 7, "disagree": 0}, "on_each_pair's_order": {"agree": 19, "disagree": 0, "too_close_to_tell": 2}, "mean_difference": 0.0586, "mean_absolute_difference_as_percent_of_the_mean_size": 0.6, "mean_absolute_difference_in_changes_between_members_as_percent_of_their_mean_size": 12.6}, "CCSD(T) against ωB97M-V": {"on_each_member's_sign": {"agree": 7, "disagree": 0}, "on_each_pair's_order": {"agree": 21, "disagree": 0}, "mean_difference": 0.0557, "mean_absolute_difference_as_percent_of_the_mean_size": 0.6, "mean_absolute_difference_in_changes_between_members_as_percent_of_their_mean_size": 8.5}}}, {"quantity": "the threshold at 0 K of dissociative attachment, with the electron on what remains, in eV", "methods_and_checks": ["A threshold is the least energy that an electron has to bring for the parts at rest, with no barrier or resonance calculated, and a negative one means that the step gives out energy. Single points in PySCF, in a triple-zeta basis with diffuse functions (quadruple zeta for CCSD(T)), on ωB97X-D3(BJ) structures, with a shared spin–orbit shift and, unless the value is vertical, zero-point energy. A member may never have been made. Each ion has the lowest form that any start reached. Other isomers weren't searched for, and may lie lower. Thresholds of attachment aren't checked against measurements."], "members": [{"member": "e⁻ + BMeI2 → BMeI⁻ + I", "ωB97M-V": 2.38, "PBE0-D3(BJ)": 2.66, "r²SCAN-D4": 2.61, "B2GP-PLYP-D3(BJ)": 2.58, "CCSD(T)": 2.32}, {"member": "e⁻ + AlMeI2 → AlMeI⁻ + I", "ωB97M-V": 1.66, "PBE0-D3(BJ)": 1.82, "r²SCAN-D4": 1.89, "B2GP-PLYP-D3(BJ)": 1.83, "CCSD(T)": 1.66}, {"member": "e⁻ + GaMeI2 → GaMeI⁻ + I", "ωB97M-V": 0.86, "PBE0-D3(BJ)": 1.1, "r²SCAN-D4": 1.1, "B2GP-PLYP-D3(BJ)": 1.09, "CCSD(T)": 0.93}, {"member": "e⁻ + InMeI2 → InMeI⁻ + I", "ωB97M-V": 0.53, "PBE0-D3(BJ)": 0.69, "r²SCAN-D4": 0.66, "B2GP-PLYP-D3(BJ)": 0.64, "CCSD(T)": 0.5}, {"member": "e⁻ + SiMeI2 → SiMeI⁻ + I", "ωB97M-V": 0.65, "PBE0-D3(BJ)": 0.89, "r²SCAN-D4": 0.88, "B2GP-PLYP-D3(BJ)": 0.85, "CCSD(T)": 0.64}, {"member": "e⁻ + GeMeI2 → GeMeI⁻ + I", "ωB97M-V": 0.08, "PBE0-D3(BJ)": 0.32, "r²SCAN-D4": 0.3, "B2GP-PLYP-D3(BJ)": 0.29, "CCSD(T)": 0.1}, {"member": "e⁻ + SnMeI2 → SnMeI⁻ + I", "ωB97M-V": -0.04, "PBE0-D3(BJ)": 0.16, "r²SCAN-D4": 0.14, "B2GP-PLYP-D3(BJ)": 0.11, "CCSD(T)": -0.05}], "agreement": {"margin": 0.05, "all methods": {"on_each_member's_sign": {"agree": 6, "disagree": 0, "too_close_to_tell": 1}, "on_each_pair's_order": {"agree": 21, "disagree": 0}}, "PBE0-D3(BJ) against ωB97M-V": {"on_each_member's_sign": {"agree": 6, "disagree": 0, "too_close_to_tell": 1}, "on_each_pair's_order": {"agree": 21, "disagree": 0}, "mean_difference": 0.217, "mean_absolute_difference_as_percent_of_the_mean_size": 24.5, "mean_absolute_difference_in_changes_between_members_as_percent_of_their_mean_size": 5.2}, "r²SCAN-D4 against ωB97M-V": {"on_each_member's_sign": {"agree": 6, "disagree": 0, "too_close_to_tell": 1}, "on_each_pair's_order": {"agree": 21, "disagree": 0}, "mean_difference": 0.209, "mean_absolute_difference_as_percent_of_the_mean_size": 23.5, "mean_absolute_difference_in_changes_between_members_as_percent_of_their_mean_size": 4.1}, "B2GP-PLYP-D3(BJ) against ωB97M-V": {"on_each_member's_sign": {"agree": 6, "disagree": 0, "too_close_to_tell": 1}, "on_each_pair's_order": {"agree": 21, "disagree": 0}, "mean_difference": 0.181, "mean_absolute_difference_as_percent_of_the_mean_size": 20.5, "mean_absolute_difference_in_changes_between_members_as_percent_of_their_mean_size": 4.7}, "CCSD(T) against ωB97M-V": {"on_each_member's_sign": {"agree": 6, "disagree": 0, "too_close_to_tell": 1}, "on_each_pair's_order": {"agree": 21, "disagree": 0}, "mean_difference": -0.00286, "mean_absolute_difference_as_percent_of_the_mean_size": 3.2, "mean_absolute_difference_in_changes_between_members_as_percent_of_their_mean_size": 4.7}}}]}